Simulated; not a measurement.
{"formula": "Cu2ZnSiTe3S", "space_group": "Cm", "property": "point defect", "of": {"defect": "Ce on Cu's site"}, "method": {"name": "r²SCAN supercell at one k-point, searched from several starting structures in PBEsol, corrected for its size, and set against HSE06's band edges", "program": "VASP 6.6.1, with our DFT code for the band edges and the permittivity, and pydefect 0.10.1 for the correction", "known_error": "Levels of a 4f shell weren't checked against measurement, but in r²SCAN Eu's lay 1.1 and 2.9 eV nearer the valence band, in two crystals, than an empirical model of spectra puts them; formation energies were 0.5 eV off for Schottky and Frenkel pairs, nearly all in halides, and a like calculation of neutral oxygen vacancies was 0.8 eV off."}, "notes": ["Charges from +3 to −3 were calculated, in a supercell of 48 atoms whose images lie 10.8 Å apart. There, at one mean-value k-point, away from Γ, VASP relaxed 33 defect structures with PBEsol, and then, with r²SCAN, the best at each charge that the defect held. A relaxation stops, often at its first step in the second functional, once it is predicted to gain under 4 meV more in the first or 8 meV in the second, and that gain is counted. One that runs out of steps may have up to 50 meV left. The size correction (after Kumagai and Oba) uses a static permittivity of 11.8 to 12.3 by axis.", "The band edges are HSE06's, by our DFT code, 1.1 eV apart. Aligned by the mean electrostatic potential, HSE06's valence-band top lies 0.45 eV below r²SCAN's, and its conduction-band bottom 0.09 eV above r²SCAN's, whose gap is 0.56 eV with the supercell's settings. These values leave out spin–orbit coupling, which narrows the ground state's gap by 0.06 eV. Unless it is said below, a deep level stays put while those edges move, so its depth changes by that edge's shift.", "Each charge's spin was chosen at a k-point that splits degenerate levels, and in PBEsol unless another came close there, so a higher one may be the true one. Only the nearest neighbours are listed, so longer bonds may be left out.", "The remaining notes are on the crystal's structure and ground state.", "r²SCAN puts Cu's and Ag's filled d levels too high, so such a compound's gap is typically 0.6 to 1.1 eV too narrow, and can close."], "caution": "Some of these results are doubtful; see the notes after them.", "structure": {"cell": {"a": 8.15, "b": 8.236, "c": 7.008, "beta": 124.71}, "sites": [["Cu", "4b", 0, 0.2234, 0], ["Zn", "2a", 0.4683, 0, 0.4627], ["Si", "2a", 0.0046, 0, 0.4626], ["Te", "2a", 0.6222, 0, 0.2084], ["Te", "4b", 0.12, 0.2422, 0.7334], ["S", "2a", 0.1074, 0, 0.2331]], "relaxed_in": "r²SCAN", "starting_structure": "a calculated one from the Open Quantum Materials Database"}, "values": {"stable_charges": null, "transition_levels": null, "formation_energy_with_fermi_level_at_valence_band_top_eV": null, "formation_energy_with_fermi_level_in_mid_gap_eV": null}, "ground_state": {"method": "r²SCAN", "program": "our DFT code", "energy_above_hull_meV_per_atom": 48, "magnetic_order": "none"}, "notes_on_the_results": {"notes": ["The defect's levels aren't settled, since at a charge of +2, +1, −1, −2 and −3 a run didn't finish or didn't settle.", "The study goes on without counting those runs of the defect, so none of the numbers below is settled. As the Fermi level rises through the gap, the defect's charge goes from +2 to 0. (+2/0) lies 0.63 eV above the valence-band top and 0.48 eV below the conduction-band bottom. It takes more than one electron at once, but there the charge +1 lies 0.08 eV higher, so near that a negative U isn't shown.", "At a charge of +2, with one unpaired electron and 94% of the atoms' spin on one Ce, it has 1 S at 2.69 Å, 1 Cu at 2.93 Å and 5 Te at 2.97 to 3.59 Å, where Cu had 1 S at 2.28 Å and 3 Te at 2.57 Å, and lies 1.3 Å off the site. At a charge of 0, with one unpaired electron and 93% of the atoms' spin on one Ce, it has 1 S at 2.54 Å, 1 Si at 2.80 Å and 2 Te at 3.07 to 3.11 Å, where Cu had 1 S at 2.28 Å and 3 Te at 2.57 Å (of which 1 Te is now 3.51 Å away), and lies 1.2 Å off the site, and one S atom has moved 1.2 Å off its site.", "Formation energy, not settled: 3.62 eV with the Fermi level in mid-gap (2.52 eV at the valence-band top and 3.77 eV at the conduction-band bottom), under the conditions of growth that favour the defect most, with chemical potentials, counted from the elements at 0 K, of −4.79 eV for Ce and −0.06 eV for Cu, in equilibrium with solid Cu₄Si from our own calculations, solid SiS₂ from the Materials Project, solid ZnTe from the Materials Project, solid Cu₃SiTe₄ from Alexandria, solid Cu₂ZnSiS₄ from the Materials Project and solid Ce₃CuSiS₇ from the Materials Project. These energies put the crystal 48 meV per atom above its competing phases of other formulas, so it is taken as level with them, which narrows the chemical potentials' range or fixes them.", "At a charge of +1 the defect can capture an electron from the conduction-band bottom, which frees 0.56 eV. Its luminescence isn't settled, since its levels aren't, so these numbers are only for information. The atoms then move, by 9.2 amu^½ Å in mass-weighted distance, and give 0.96 eV to phonons, which is more than that, so it gives off no light. Of that relaxation, 0.03 eV is the correction for the cell's size, mostly for the ions' polarisation beyond it. The motion and its forces are only those within the cell. By the forces that set off that motion, the phonons' mean energy is 13 meV, and so the Huang–Rhys factor is 76. The two states' parabolas cross 0.04 eV up, which is the classical barrier to capture without light. Any error in HSE06's gap passes into these energies. This capture is at the level (+1/0), 0.54 eV above the valence-band top and 0.56 eV below the conduction-band bottom. That isn't among the levels above, since the state at a charge of +1 misses being stable by 0.08 eV where it comes nearest. In that state, with two unpaired electrons and 77% of the atoms' spin on one Ce, it has 1 S at 2.71 Å, 1 Si at 2.90 Å and 5 Te at 3.02 to 3.59 Å, where Cu had 1 S at 2.28 Å and 3 Te at 2.57 Å, and lies 1.1 Å off the site, and one S atom has moved 0.8 Å away from the defect's site.", "At a charge of +2, +1, −1, −2 and −3 at least one starting structure didn't settle, or rearranged the whole cell, and is left out. Where Ce has a partly filled d or f shell, its levels are less sure, since r²SCAN misplaces such a shell. Spin–orbit coupling is left out, though it is strong in the f shell of Ce."]}, "run_times": {"this_property": ["Our DFT code, r²SCAN single point (8 atoms, 60 k-points): 8 s on 4 vCPUs (Intel Xeon 6975P-C).", "Our DFT code, HSE06 single point with band energies (8 atoms, 75 k-points, bands at 3 k-points): 1.8 min on 16 vCPUs (AMD EPYC).", "Our DFT code, r²SCAN single point with band energies (8 atoms, 100 k-points, bands at 4 k-points): 17 s on 4 vCPUs (Intel Xeon Platinum 8488C).", "Our DFT code, r²SCAN DFPT Γ-point phonons, permittivity and Born charges with their ground state (8 atoms, 200 k-points, further k-points of its own for the field's response): 2.2 min on 16 vCPUs (AMD EPYC).", "pydefect, finite-size charge corrections, 32 runs: 2 to 3 s each on 4 vCPUs, summing to 75 s.", "Its runs, timed or not, include those on the perfect crystal, and any on an element, but not those behind its hull of competing phases."]}}